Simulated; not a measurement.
{"formula": "BaGdCo2O5", "space_group": "P4/mmm", "property": "magnetic ground state among collinear orders", "method": {"name": "r²SCAN", "program": "dft", "known_error": "On oxides and halides that come out as metals without a U in our tests, it told rightly whether a magnet has a net moment or is an antiferromagnet in 25 of 44, and gave moments to 32 of 38 that have no magnetic order. Its competing phases and elements may have used any of our builds. Put on one zero, their energies agreed within 0.13 meV per atom in nine of ten, but about one magnetic run in fifty ended in another state."}, "notes": ["The moments are spins alone, and a site's is that within a sphere whose radius is about 0.4 of its atom's shortest bond.", "A real form can lie above another if it is made at high pressure or temperature. DFT can also misrank two forms, as r²SCAN puts rutile above anatase, and hcp Co above bcc.", "Plain r²SCAN's moments in the antiferromagnetic metals that we tested were about right where the measured ones are large, but 1 to 2 μB too high where those are about 2 μB or less. Plain r²SCAN also gives moments, small or large, to many metals that have no magnetic order.", "Without a U, r²SCAN can turn an insulating oxide or halide with moments into a metal.", "r²SCAN puts the magnetic metals Cr, Fe and Co too low in energy beside many of their compounds, so this crystal's energy above the hull may be too high."], "caution": "Some of these results are doubtful; see the notes after them.", "structure": {"cell": {"a": 3.903, "c": 7.489}, "sites": [["Ba", "1a", 0, 0, 0], ["Gd", "1b", 0, 0, 0.5], ["Co", "2h", 0.5, 0.5, 0.2529], ["O", "1c", 0.5, 0.5, 0], ["O", "4i", 0, 0.5, 0.3084]], "relaxed_in": "r²SCAN", "starting_structure": "a calculated one from the Materials Project"}, "values": {"magnetic_order": "antiferromagnetic", "kind_of_order_is_decided_in_this_method": true, "net_moment_μB_per_formula_unit": 0.0, "site_moments_μB": {"Gd": [6.89, -6.89], "Co": [2.34, -2.34]}, "list_of_orders": [{"order": "the ground state's order (spins opposed in all of the Co–Co pairs at 3.67 Å, all at 3.88 Å and all at 3.98 Å)", "energy_meV_per_magnetic_atom": -115}, {"order": "spins opposed in none of the Co–Co pairs at 3.67 Å, all at 3.88 Å and all at 3.98 Å", "energy_meV_per_magnetic_atom": -96}, {"order": "spins opposed in all of the Co–Co pairs at 3.67 Å, all at 3.88 Å and none at 3.98 Å", "energy_meV_per_magnetic_atom": -93}, {"order": "spins opposed in none of the Co–Co pairs at 3.67 Å, all at 3.88 Å and none at 3.98 Å", "energy_meV_per_magnetic_atom": -89}, {"order": "Co opposed to Gd", "energy_meV_per_magnetic_atom": -8.6}, {"order": "parallel spins", "energy_meV_per_magnetic_atom": 0}, {"order": "Co opposed to Gd (0.7 μB on Co)", "energy_meV_per_magnetic_atom": 186}]}, "measured": ["The measured magnetic order of its Co atoms is antiferromagnetic, down to 2 K, by SQUID magnetometry, on a single crystal (Taskin et al., arXiv:cond-mat/0501706, 2005).", "A real order can be non-collinear, or repeat over a longer distance than any of the few arrangements that are calculated."], "ground_state": {"method": "r²SCAN", "program": "dft", "energy_above_hull_meV_per_atom": 23}, "notes_on_the_results": {"notes": ["By their coarse meshes of k-points, the list's energies can be several meV off.", "In r²SCAN+U the crystal comes out ferrimagnetic instead.", "Another structure of this formula, one from the Materials Project in space group I4/mmm, lies 6 meV per atom below the crystal.", "Co spins are opposed in all of the Co–Co pairs at 3.70 Å and in all at 3.79 Å. Gd spins are opposed in all of the Gd–Gd pairs at 3.90 Å and in none at 5.52 Å. The spins form (112) layers 1.1 Å apart, two up and two down. The pairs of Co spins that O bridges at over 140° are Co–O–Co at 3.79 Å (180°) and 3.90 Å (156°), all opposed.", "This is the lowest state found from 15 collinear starts. The list's distances and energies, per Gd or Co atom, are from rougher runs with fewer k-points, on the structure relaxed from parallel spins. With the two compared states relaxed and with the full k-points, this state lies 136 meV per Gd or Co atom below parallel spins. The list leaves out further states, from −76 up."]}}